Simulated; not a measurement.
{"formula": "CsYP4O12", "space_group": "P2_1/c", "property": "orbital make-up of the electronic states", "method": {"name": "r²SCAN, with Löwdin's projections of the states", "program": "our DFT code", "known_error": "In our tests on 61 crystals, our DFT code and VASP agreed within 0.05 eV on a centre and 1 point on a share nine times in ten, but another choice of orbitals often changes a share by 10 to 60% of itself, and typically moves a centre by 0.1 eV, or by 0.3 for an early metal's d and 0.7 for a metal's p."}, "notes": ["Our DFT code projects the states on free atoms' orbitals, made orthogonal by Löwdin's method, and our own script averages over energy, so counts and shares are approximate.", "A shell's centre is the mean energy of the middle 80% of its filled states, over all its element's atoms, and its marks are the means around their 10% and 90% points. Its count includes its share of the bonds, so a formally empty shell has one too.", "What a shell has below the lowest energy that is counted, as in the 2s bands of N, O and F, is left out, so its count can be short.", "Energies are from the valence-band top, and states are counted down to −12 eV, or −17 for Cs 5p. A shell may have gaps between its marks, so its centre is a mean and needn't be a level. Weight in a distant band can pull a mark far out, and the centre too.", "The shares of the highest filled and the lowest empty state are means over any states that are degenerate with them. Those within 0.3 eV can differ, since a flatter band nearby can outweigh that state.", "The empty d shell of Cs isn't projected on, so the other atoms' shares take in part of that weight.", "The d shell of Y is wide enough to take in part of the neighbours' states, so its weight in the filled states can be too high.", "These states are calculated without spin–orbit coupling, which would split Cs 5p.", "The remaining notes are on the crystal's structure and ground state.", "The gap in r²SCAN is typically 20 to 30% too narrow, by our tests."], "caution": "Some of these results are doubtful; see the notes after them.", "values": {"filled_shells": {"Cs 5p": {"electrons_per_atom": 6.0, "centre_eV": -5.38, "lower_mark_eV": -5.9, "upper_mark_eV": -3.9}, "Y 4d": {"electrons_per_atom": 1.1, "centre_eV": -3.45, "lower_mark_eV": -5.8, "upper_mark_eV": -0.9}, "P 3p": {"electrons_per_atom": 1.1, "centre_eV": -5.43, "lower_mark_eV": -9.8, "upper_mark_eV": -1.7}, "O 2p": {"electrons_per_atom": 5.0, "centre_eV": -2.66, "lower_mark_eV": -6.8, "upper_mark_eV": -0.4}}, "shares_within_0.3_eV_of_the_valence_band_top_percent": {"O 2p": 97, "P 3p": 1, "the rest": 2}, "shares_within_0.3_eV_of_the_conduction_band_bottom_percent": {"Y 4d": 22, "O 2p": 5, "P 3p": 3, "the rest": 70}, "shares_of_the_highest_filled_state_percent": {"O 2p": 97, "P 3p": 1, "the rest": 2}, "shares_of_the_lowest_empty_state_percent": {"Y 4d": 9, "O 2p": 4, "P 3p": 2, "the rest": 85}}, "structure": {"cell": {"a": 10.281, "b": 8.885, "c": 12.868, "beta": 123.54}, "sites": [["Cs", "4e", 0.2196, 0.064, 0.0407], ["Y", "4e", 0.3163, 0.7267, 0.819], ["P", "4e", 0.0307, 0.0271, 0.2869], ["P", "4e", 0.1995, 0.6096, 0.0271], ["P", "4e", 0.329, 0.1732, 0.3697], ["P", "4e", 0.3895, 0.0913, 0.743], ["O", "4e", 0.0414, 0.5455, 0.9063], ["O", "4e", 0.0788, 0.5841, 0.7273], ["O", "4e", 0.1263, 0.5959, 0.2935], ["O", "4e", 0.1601, 0.1583, 0.3494], ["O", "4e", 0.1627, 0.7118, 0.0993], ["O", "4e", 0.2696, 0.0473, 0.6], ["O", "4e", 0.2818, 0.2073, 0.7597], ["O", "4e", 0.2974, 0.6693, 0.9843], ["O", "4e", 0.3735, 0.0299, 0.3377], ["O", "4e", 0.4235, 0.5424, 0.3237], ["O", "4e", 0.4326, 0.2449, 0.4934], ["O", "4e", 0.4782, 0.6765, 0.7444]], "relaxed_in": "r²SCAN", "starting_structure": "a calculated one from the Materials Project"}, "ground_state": {"method": "r²SCAN", "program": "our DFT code", "energy_above_hull_meV_per_atom": 0, "magnetic_order": "none"}, "notes_on_the_results": {"notes": ["Cs 5p nowhere holds most of the states, so it has no band of its own.", "The rest of the states lies in shells that aren't named, such as most elements' outer s, or in no orbital, as between the atoms. At the conduction-band bottom it is so large that the named shells are a poor description. Most metals' empty p shells aren't projected on, so their neighbours' counts and shares take in part of that weight."]}, "run_times": {"this_property": ["Our DFT code, r²SCAN single point with density of states (72 atoms, 3×3×3 k-mesh, 252-point k-mesh for the density of states): 5.7 min on 16 vCPUs (AMD EPYC)."]}}